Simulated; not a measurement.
{"formula": "MgCo2Ga2", "space_group": "P4/m", "property": "relaxed structure and formation energy", "method": {"name": "r²SCAN", "program": "dft", "known_error": "On alloys and other crystals with few anions or none in our tests, it missed measured formation enthalpies by 0.05 eV per atom and volumes by 1.5% on average. Its competing phases and elements may have used any of our builds. Put on one zero, their energies agreed within 0.13 meV per atom in nine of ten, but about one magnetic run in fifty ended in another state."}, "notes": ["A learned potential took the relaxation's first steps, and DFT finished it. No distortion of lower symmetry was looked for, except any that an order of spins or orbitals brings, so the crystal may be unstable against one.", "The hull is built from a list of measured and predicted phases of these elements, in the same method. Most of those were relaxed by a learned potential and then loosely by DFT, which in a few left the potential's cell as it was.", "In our tests the cohesive energies of 22 transition metals missed by 0.4 eV per atom on average, and a compound carries its elements' errors in proportion.", "A label such as Mg1 counts that element's sites, in the structure's order.", "The formation energy is relative to hcp Mg, ferromagnetic fcc Co (lower in r²SCAN than its usual form) and α-Ga.", "r²SCAN puts the magnetic metals Cr, Fe and Co too low in energy beside many of their compounds, so one that has been made can seem unstable, most of all where that element is among its competing phases. In our tests, the formation energies of CoSb, Co₂P, Zr₂Co, HfCo₂, FeGe, FeSi and Cr₃Si lay about 0.1 to 0.2 eV per atom above measured ones, but those of Pt's alloys with Cr or Fe (CrPt₃, FePt, FePt₃ and Fe₃Pt) lay about as far below.", "Its gap is called direct or indirect in the zone of the magnetic cell, which is twice as large as the crystal's primitive cell and folds its bands.", "In an intermetallic compound, boride, carbide or silicide of a transition metal, the gap in r²SCAN can be too wide as well as too narrow.", "r²SCAN can choose the wrong magnetic order, or give one to a crystal that really has none."], "caution": "Some of these results are doubtful; see the notes after them.", "structure": {"cell": {"a": 6.94, "c": 2.802}, "sites": [["Mg", "1a", 0, 0, 0], ["Mg", "1c", 0.5, 0.5, 0], ["Co", "4k", 0.1576, 0.32, 0.5], ["Ga", "4j", 0.1367, 0.6241, 0]], "relaxed_in": "r²SCAN", "before_relaxation": {"source": "a calculated one from the Alexandria database", "space_group": "P4/mbm", "cell": {"a": 6.993, "c": 2.776}, "sites": [["Mg", "2a", 0, 0, 0], ["Co", "4h", 0.1612, 0.6612, 0.5], ["Ga", "4g", 0.3644, 0.8644, 0]]}}, "values": {"formation_energy_eV_per_atom": -0.119, "energy_above_hull_meV_per_atom": 75, "cohesive_energy_eV_per_atom": 3.49, "band_gap_eV": 0.4, "gap_is_direct": false, "least_direct_gap_eV": 0.46, "density_g_per_cm3": 6.93, "volume_Å3_per_atom": 13.49, "magnetic_order": "antiferromagnetic", "kind_of_order_is_decided_in_this_method": true, "net_moment_μB_per_formula_unit": 0.0, "dimensions_of_bonding": 3, "is_polar": false, "nearest_neighbours_Å": {"Co–Ga": 2.42, "Mg–Ga": 2.66}, "neighbours": {"Mg1": "4 Ga at 2.78 Å, 2 Mg at 2.80 Å and 8 Co at 2.84 Å", "Mg2": "4 Ga at 2.66 Å, 2 Mg at 2.80 Å and 8 Co at 3.03 Å", "Co": "6 Ga (2 at 2.42, 2 at 2.51 and 2 at 2.54 Å), 2 Co at 2.80 Å and 4 Mg (2 at 2.84 and 2 at 3.03 Å)", "Ga": "6 Co (2 at 2.42, 2 at 2.51 and 2 at 2.54 Å), 3 Ga (1 at 2.56 and 2 at 2.80 Å) and 2 Mg at 2.66 and 2.78 Å"}, "lowest_mixture_of_other_formulas": [{"formula": "MgCoGa", "space_group": "Imma", "share_of_atoms": 0.6, "formation_energy_eV_per_atom": -0.197, "structure_is_from": "OQMD"}, {"formula": "CoGa", "space_group": "Pm-3m", "share_of_atoms": 0.4, "formation_energy_eV_per_atom": -0.189, "structure_is_from": "the Materials Project"}], "energy_above_that_mixture_meV_per_atom": 75}, "notes_on_the_results": {"notes": ["The crystal's relaxation began in space group P4/mbm with 10 atoms in the primitive cell, and didn't keep that symmetry.", "Another structure of this formula, one from Alexandria in space group P4/mbm, lies 6 meV per atom above the crystal.", "Against the structure on which the magnetic orders were first compared, the lowest one's relaxation strains the crystal by up to 2.1% and shifts atoms by up to 0.14 Å."]}, "run_times": {"relaxation_and_ground_state": ["The learned potential PET-OMat, first guess at the structure, which DFT may not use (10 atoms): 8 s on 4 vCPUs (AMD EPYC).", "r²SCAN single point, 10 runs (10 atoms): from 11 s (350 k-points, light settings) to 40 s (350 k-points, spin-polarised, light settings) on 4 vCPUs (AMD EPYC), summing to 4.0 min.", "r²SCAN single point, 12 runs (20 atoms, spin-polarised): from 6 s to 24 s (both of those: 160 k-points, light settings) on 16 vCPUs (AMD EPYC), summing to 2.7 min.", "r²SCAN relaxation, 7 runs (spin-polarised): from 17 s (10 atoms, 288 k-points, 7 steps) to 67 s (20 atoms, 144 k-points, 12 steps) on 16 vCPUs (AMD EPYC), summing to 3.4 min.", "r²SCAN relaxation (10 atoms, 288 k-points, 7 steps): 22 s on 4 vCPUs (AMD EPYC).", "r²SCAN single point with band energies, 3 runs (20 atoms, 160 k-points, spin-polarised): from 16 s (bands at 13 k-points) to 30 s (bands at 91 k-points) on 16 vCPUs (AMD EPYC), summing to 74 s.", "Together these used 2.3 vCPU-hours."]}}